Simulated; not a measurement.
{"formula": "Ac2MgZrO6", "space_group": "P2_1/c", "property": "band gap", "method": {"name": "HSE06, without phonons or spin–orbit coupling, but for the values that name the coupling", "program": "dft"}, "notes": ["The change that spin–orbit coupling makes to the gap is from HSE06 made self-consistent with it.", "Coordinates of k are in the reciprocal axes of the conventional cell."], "values": {"band_gap_eV": 6.15, "gap_type": "direct", "valence_top_at": "zone-boundary point k = (0.5, 0, 0)", "conduction_bottom_at": "zone-boundary point k = (0.5, 0, 0)", "least_direct_gap_eV": 6.15, "band_gap_with_spin_orbit_eV": 6.08, "gap_type_with_spin_orbit": "indirect, but nearly direct", "least_direct_gap_with_spin_orbit_eV": 6.1}, "structure": {"cell": {"a": 5.802, "b": 5.817, "c": 10.036, "beta": 125.19}, "sites": [["Mg", "2a", 0, 0, 0], ["Ac", "4e", 0.2424, 0.029, 0.7491], ["Zr", "2d", 0.5, 0, 0.5], ["O", "4e", 0.1772, 0.2159, 0.4595], ["O", "4e", 0.2415, 0.7174, 0.4579], ["O", "4e", 0.328, 0.0182, 0.2508]], "relaxed_in": "r²SCAN", "starting_structure": "a calculated one from the Alexandria database"}, "ground_state": {"method": "r²SCAN", "program": "dft", "energy_above_hull_meV_per_atom": 0, "band_gap_eV": 5.1, "band_gap_with_spin_orbit_eV": 5.05, "magnetic_order": "none"}, "notes_on_the_results": {"on_the_method": {"known_error": "In our tests on 19 crystals other than halides to which it gave over 6 eV, HSE06 missed the measured gap, mostly an edge of absorption, by 0.65 eV on average, and was usually too narrow."}}, "run_times": {"this_property": ["HSE06 single point with band energies, 2 runs (20 atoms): 18 s (18 k-points, bands at 1 k-point) and 23 s (24 k-points, bands at 7 k-points) on 32 vCPUs (Intel Xeon).", "HSE06+SOC single point with band energies (20 atoms, 18 k-points, bands at 1 k-point): 17 min on 32 vCPUs (Intel Xeon).", "Together these used 9.5 vCPU-hours."]}}